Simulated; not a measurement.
{"formula": "LaMgIrO6", "space_group": "P312", "property": "phonon spectrum", "method": {"name": "harmonic phonons by finite displacements in r²SCAN", "program": "Our DFT code for the forces and phonopy 4.13 for the interpolation, with our own scripts for the force constants and sums", "known_error": "In our tests of r²SCAN, 11 of 136 crystals with a measured structure had an imaginary mode, and in 7 crystals whose lowest mode was at 20i to 73i cm⁻¹, VASP's lay within 9 cm⁻¹ of it."}, "notes": ["The force constants are from frozen waves at 4 distinct wavevectors, on a superlattice that is at least 10 Å across. The softest waves were calculated again with more k-points.", "The electrons are smeared by 0.15 eV, which weakens any anomaly that comes from the Fermi surface.", "The zone's boundary is listed only where a wave doubles the cell.", "The k-points can move a metal's low modes far: in our tests a denser mesh raised one by half in one metal, and made a large imaginary one real in another.", "The spectrum is that of this magnetic state, and weak moments that the real metal lacks could hide an instability.", "The dispersion's lines are in the reciprocal axes of the conventional cell, and run from Γ up to the wave that doubles the primitive cell. A point with * is interpolated, which is least sure for the lowest branches, and can make a real mode imaginary.", "A negative frequency is an imaginary one.", "The values leave out spin–orbit coupling.", "The remaining notes are on the crystal's structure and ground state.", "Without a U, r²SCAN can turn an insulating oxide or halide with moments into a metal.", "The magnetic orders were compared without spin–orbit coupling, which is strong on Ir, and can change which is lowest.", "r²SCAN can give a metal moments that are too large, or that the real one lacks, and can choose the wrong order."], "caution": "Some of these results are doubtful; see the notes after them.", "structure": {"cell": {"a": 5.208, "c": 5.134}, "sites": [["La", "1a", 0, 0, 0], ["Mg", "1d", "1/3", "2/3", 0.5], ["Ir", "1f", "2/3", "1/3", 0.5], ["O", "6l", 0.3792, 0.0237, 0.7096]], "relaxed_in": "r²SCAN", "starting_structure": "a calculated one from the Alexandria database"}, "values": {"has_imaginary_modes": true, "most_imaginary_frequency_cm-1": -25, "most_imaginary_at": "L", "highest_frequency_cm-1": 759, "optical_frequencies_at_gamma_cm-1": [95, 106, 106, 186, 188, 188, 258, 284, 284, 326, 336, 336, 382, 382, 443, 483, 483, 504, 504, 513, 609, 613, 613, 759], "frequencies_at_zone_boundary_cm-1": {"L": [-25, 63, 82, 93, 102, 140, 151, 192, 221, 249, 261, 288, 297, 330, 343, 396, 423, 431, 485, 485, 514, 520, 599, 601, 601, 639, 682], "M": [40, 66, 80, 83, 107, 137, 154, 209, 224, 246, 271, 289, 308, 328, 330, 405, 407, 432, 481, 486, 519, 526, 538, 587, 610, 645, 714], "A": [74, 74, 89, 89, 95, 113, 170, 170, 224, 284, 289, 289, 294, 339, 339, 386, 386, 467, 480, 487, 487, 535, 535, 591, 591, 655, 743]}, "dispersion_cm-1": {"(ζ, 0, 0)": {"ζ = 0": [0, 0, 0, 95, 106, 106, 186, 188, 188, 258, 284, 284, 326, 336, 336, 382, 382, 443, 483, 483, 504, 504, 513, 609, 613, 613, 759], "ζ = 1/24*": [-5, 14, 17, 95, 106, 106, 182, 188, 191, 258, 284, 284, 325, 335, 335, 383, 383, 442, 483, 483, 503, 505, 516, 608, 613, 614, 759], "ζ = 1/4*": [29, 57, 78, 89, 99, 115, 163, 197, 209, 253, 287, 291, 313, 323, 327, 398, 401, 436, 480, 482, 501, 519, 541, 593, 616, 619, 742], "ζ = 1/2": [40, 66, 80, 83, 107, 137, 154, 209, 224, 246, 271, 289, 308, 328, 330, 405, 407, 432, 481, 486, 519, 526, 538, 587, 610, 645, 714]}, "(ζ, ζ, 0)": {"ζ = 0": [0, 0, 0, 95, 106, 106, 186, 188, 188, 258, 284, 284, 326, 336, 336, 382, 382, 443, 483, 483, 504, 504, 513, 609, 613, 613, 759], "ζ = 1/3*": [48, 59, 88, 98, 112, 112, 176, 190, 230, 245, 262, 297, 319, 320, 336, 397, 417, 425, 483, 487, 519, 525, 539, 580, 619, 658, 700], "ζ = 1/2": [40, 66, 80, 83, 107, 137, 154, 209, 224, 246, 271, 289, 308, 328, 330, 405, 407, 432, 481, 486, 519, 526, 538, 587, 610, 645, 714]}, "(0, 0, ζ)": {"ζ = 0": [0, 0, 0, 95, 106, 106, 186, 188, 188, 258, 284, 284, 326, 336, 336, 382, 382, 443, 483, 483, 504, 504, 513, 609, 613, 613, 759], "ζ = 1/4*": [45, 45, 68, 97, 105, 108, 172, 187, 207, 263, 283, 290, 317, 335, 340, 384, 385, 451, 483, 488, 499, 510, 523, 600, 609, 631, 753], "ζ = 1/2": [74, 74, 89, 89, 95, 113, 170, 170, 224, 284, 289, 289, 294, 339, 339, 386, 386, 467, 480, 487, 487, 535, 535, 591, 591, 655, 743]}}, "density_of_states": {"bin_width_cm-1": 40, "percent_of_modes": [1, 8, 10, 4, 6, 4, 6, 9, 7, 3, 7, 2, 11, 6, 4, 7, 2, 2, 2], "percent_imaginary": 0.1}, "mean_frequency_cm-1": null, "zero_point_energy_meV_per_atom": null, "vibrational_entropy_J_per_K_mol_atoms": null, "isochoric_heat_capacity_J_per_K_mol_atoms": null}, "ground_state": {"method": "r²SCAN", "program": "our DFT code", "energy_above_hull_meV_per_atom": 76, "magnetic_order": "ferromagnetic"}, "notes_on_the_results": {"notes": ["There are imaginary modes at 1 of the 4 wavevectors that were calculated. The lowest calculated mode is 25i cm⁻¹ at L. It has 57% of its kinetic energy on La, 21% on Ir and 19% on O, and moves the atoms mostly perpendicular to c. So in r²SCAN the crystal would distort at 0 K, but that functional can invent such a mode in a magnetic metal. In our test it gave a stable ferromagnet (hcp Co) a mode of about 250i cm⁻¹ in two codes, where PBEsol has a real one at 266 cm⁻¹.", "The sums over the modes don't count as values, since they need every mode to be real. With every imaginary mode taken as a real one of the same size, the sums over the zone give a mean frequency of 341 cm⁻¹, a zero-point energy of 63.5 meV per atom, and at 298 K an entropy of 21.6 and a heat capacity of 19.3 J/(K·mol of atoms). The lowest gap in the spectrum runs from 140 to 151 cm⁻¹.", "It's calculated as a metal, without LO–TO splitting, so if the real crystal has a gap, the top of each band of modes may be too low.", "The forces are those of its calculated ferromagnetic order at 0 K.", "The remaining notes are on the crystal's structure and ground state.", "The Ir ions lie on a symmetry axis and, by a rough count from the net moment, may have their d level partly filled. Uniform strains that split it led to no clearly lower state, but no run started from a Jahn–Teller distortion that alternates from ion to ion. So r²SCAN could have missed a gap that needs such a distortion, or an order of the orbitals or charges."]}, "run_times": {"this_property": ["Our DFT code, r²SCAN single point (9 atoms, 648 k-points, spin-polarised): 45 s on 4 vCPUs (AMD EPYC).", "Our DFT code, r²SCAN single point, 76 runs (spin-polarised): from 21 s (9 atoms, 648 k-points) to 2.8 min (18 atoms, 768 k-points) on 16 vCPUs, summing to 99 min.", "phonopy, phonon spectrum and thermal properties from given force constants (9 atoms): 1 s on 4 vCPUs (Intel Xeon).", "phonopy, phonon density of states from given force constants (9 atoms): 1 s on 4 vCPUs (Intel Xeon).", "phonopy, phonon dispersion from given force constants (9 atoms): 2 s on 4 vCPUs (Intel Xeon).", "Together these used 26 vCPU-hours."]}}